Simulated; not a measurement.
{"formula": "SnH2F2", "space_group": "P2_1", "property": "Mössbauer parameters", "of": {"nucleus": "119Sn"}, "method": {"name": "r²SCAN+rVV10", "program": "dft", "known_error": "In our tests its isomer shifts missed 27 measured ones by 0.12 mm/s on average, and its splittings were typically a quarter off, and too large for tin(II)."}, "notes": ["The parameters are for atoms at rest. Velocities are for the γ ray of 23.87 keV. The splitting has the sign of eQVzz, for the excited level's tabulated quadrupole moment Q of −132 mb (Stone, IAEA, INDC(NDS)-0833, 2021).", "The isomer shift is against CaSnO₃ or SnO₂, from the density at the nucleus by a straight line that is fitted to the measured shifts of 27 sites. How well it ranks similar crystals hasn't been tested.", "Spin–orbit coupling is left out, which can move the gradients at and beside Sn. In our tests it moved some heavy elements' by next to nothing, and Bi's in Bi₂Se₃ by over half.", "The remaining notes are on the crystal's structure and ground state.", "The gap in r²SCAN+rVV10 is typically 20 to 30% too narrow, by our tests."], "caution": "The crystal's structure or ground state is in some doubt; see the notes after the results.", "structure": {"cell": {"a": 5.17, "b": 4.761, "c": 5.933, "beta": 103.29}, "sites": [["Sn", "2a", 0.1928, 0, 0.3297], ["H", "2a", 0.356, 0.519, 0.9984], ["H", "2a", 0.4775, 0.527, 0.0945], ["F", "2a", 0.1175, 0.1614, 0.6312], ["F", "2a", 0.4045, 0.6869, 0.5361]], "relaxed_in": "r²SCAN+rVV10", "starting_structure": "a calculated one from the Alexandria database"}, "values": {"sites": {"Sn": {"isomer_shift_mm_per_s": 3.32, "quadrupole_splitting_mm_per_s": 2.04, "Vzz_1e21_V_per_m2": -24.5, "asymmetry": 0.16, "Vzz_axis": "at 44° to its shortest bond (to F)"}}}, "ground_state": {"method": "r²SCAN+rVV10", "program": "dft", "energy_above_hull_meV_per_atom": 22, "magnetic_order": "none"}, "notes_on_the_results": {"notes": ["By Löwdin's projections, Sn's valence shell holds 1.76 s and 1.14 p electrons, of which the p orbital along the axis of Vzz holds 0.55 electrons, and the two across it 0.29 each on average. These counts move charge from anions to cations, so they compare only between sites with like neighbours, and to about 0.03 electron. In our tests such counts followed large changes of a gradient, but not always those of about 10%. In a few test crystals an s electron was worth about +3.6 mm/s of shift, and a p electron −0.4.", "The remaining notes are on the crystal's structure and ground state.", "The crystal's relaxation moved far from the starting structure."]}, "run_times": {"this_property": ["r²SCAN+rVV10 single point with electric field gradients (10 atoms, 280 k-points): 12 s on 16 vCPUs (Intel Xeon).", "r²SCAN+rVV10 single point (10 atoms, 280 k-points): 14 s on 16 vCPUs (Intel Xeon).", "Together these used 6.9 vCPU-minutes."]}}